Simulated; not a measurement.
{"material": "amorphous Nb₀.₇Si₀.₃O₁.₄₃N₀.₆₁ on InP", "family": "amorphous insulators on silicon, germanium and other cubic channels", "design": {"channel": "InP", "host": "Nb", "guest": "Si", "share": 0.3, "nitrogen": 0.3}, "what": "one periodic stack of amorphous Nb₀.₇Si₀.₃O₁.₄₃N₀.₆₁ and InP(001), with two interfaces", "formula": "In48Nb35N33O80P40Si15", "method": "A stack is periodic, with two abrupt interfaces on InP(001), and has no native oxide, interlayer, hydrogen or fixed charge. Both of the channel's faces end in In. The insulator has just enough extra anions to take the electrons of the faces' cut bonds. The insulator was melted and quenched between the faces by the learned potential PET-MAD, with every mass set to 25 u, under restraints that keep the channel whole, its back bonds free of anions, the anions apart and the film unpolarised. Then r²SCAN relaxed it for up to about eight steps at one k-point, with the channel's inner planes held, and lined up the two sides by the potentials at their atoms. The insulator's edges are medians over 6 cells of the glass alone, which PET-MAD quenched and r²SCAN relaxed. They are from PBE0 with 1/ε∞ of exact exchange, in one snapshot of PET-MAD's zero-point and 300 K vibrations. The channel's edges are HSE06's at r²SCAN's lattice, with the valence edge raised as spin–orbit coupling raises r²SCAN's. The code is our DFT code, but for the channel's lattice and spin–orbit shift and the glass's ε∞, which are VASP's.", "check_against_measurements": {"summary": "This method failed its check, against internal photoemission from one group on 12 channels and photoemission from seven groups on silicon. Between channels, a change in the insulator's conduction edge over the channel's valence edge was 0.68 eV off (root mean square), where 0.5 was allowed and predicting no change gives 0.70. A change of insulator was 0.69 eV off for electrons, against 0.64, and 0.87 for holes, against 0.92. Without silica, both were about twice as far off as predicting no change. Against internal photoemission, the conduction edges of insulators other than silica lay 0.5 eV too low on silicon, on average, and 0.5 eV too high on germanium. Barriers for holes were 0.7 eV too high on average, and Al₂O₃'s and HfO₂'s on silicon 0.9 to 2.3 eV too high. Nine of the alloy channels weren't compared, SiGe among them. The channel's gap, which the barrier for electrons subtracts, is unchecked, as are the density, the permittivity and the bonds.", "properties": {}}, "caveats": ["The potential feels no long-range field, and it sets where the ions near the interface end up, and so the interface's dipole. Melting eight pairs again in r²SCAN moved their mean barriers by up to 0.7 eV, and the standard errors leave that out.", "A stack has a gap if r²SCAN gives it over 0.3 eV at its one k-point. The others are averaged in, and the mean is unsound if they are the majority.", "By our own rule, a cell is partly crystallised if its cations' strongest Bragg peak is over half a perfect crystal's. Glassy ones have 0.15 to 0.4 of it, and some lie between.", "The hybrid's gaps of these glasses can miss those of real films by about 2 eV either way. Silica's is 9.9 eV against a measured 8.9 (Afanas'ev and Stesmans, 2000)."], "this_stack": {"electron_barrier_ev": 1.304, "hole_barrier_ev": 1.498, "r2scan_gap_at_one_k_point_ev": 1.824}, "mean_of_all_stacks": {"electron_barrier_ev": 1.338, "hole_barrier_ev": 1.461, "percent_with_a_gap": 100.0}, "partly_crystallised": false, "strongest_bragg_peak_of_the_cations": 0.242, "mean_atom_of_the_channel_faces": {"bonds_to_insulator_anions": 2.438, "bonds_to_insulator_cations": 0.188, "bonds_along_the_face": 0.0, "share_with_under_four_bonds": 0.0}, "largest_force_left_ev_angstrom": 0.112, "quench_ps": 14.1, "structure_from_learned_potential": {"lattice_angstrom": [[11.81, 0.0, 0.0], [0.0, 11.81, 0.0], [0.0, 0.0, 34.392]], "sites_fractional": [["In", 0.0337, 0.0344, 0.428], ["In", 0.2623, 0.244, 0.4191], ["In", 0.0387, 0.538, 0.4268], ["In", 0.265, 0.7693, 0.4443], ["In", 0.5282, 0.0188, 0.4319], ["In", 0.7473, 0.273, 0.428], ["In", 0.483, 0.4909, 0.4291], ["In", 0.7525, 0.7578, 0.4211], ["P", 0.135, 0.3859, 0.3861], ["P", 0.393, 0.1211, 0.3801], ["P", 0.133, 0.8762, 0.3904], ["P", 0.3686, 0.6357, 0.3911], ["P", 0.626, 0.393, 0.3839], ["P", 0.8781, 0.1381, 0.3892], ["P", 0.6281, 0.8866, 0.383], ["P", 0.8844, 0.6278, 0.3858], ["In", 0.0034, 0.2569, 0.3437], ["In", 0.2529, 0.9989, 0.3439], ["In", 0.0085, 0.7601, 0.344], ["In", 0.2591, 0.5094, 0.3427], ["In", 0.5078, 0.2584, 0.3419], ["In", 0.7591, 0.0103, 0.3429], ["In", 0.4988, 0.7515, 0.3445], ["In", 0.7566, 0.5068, 0.3419], ["P", 0.125, 0.125, 0.3005], ["P", 0.375, 0.375, 0.3005], ["P", 0.125, 0.625, 0.3005], ["P", 0.375, 0.875, 0.3005], ["P", 0.625, 0.125, 0.3005], ["P", 0.875, 0.375, 0.3005], ["P", 0.625, 0.625, 0.3005], ["P", 0.875, 0.875, 0.3005], ["In", 0.0, 0.0, 0.2575], ["In", 0.25, 0.25, 0.2575], ["In", 0.0, 0.5, 0.2575], ["In", 0.25, 0.75, 0.2575], ["In", 0.5, 0.0, 0.2575], ["In", 0.75, 0.25, 0.2575], ["In", 0.5, 0.5, 0.2575], ["In", 0.75, 0.75, 0.2575], ["P", 0.125, 0.375, 0.2146], ["P", 0.375, 0.125, 0.2146], ["P", 0.125, 0.875, 0.2146], ["P", 0.375, 0.625, 0.2146], ["P", 0.625, 0.375, 0.2146], ["P", 0.875, 0.125, 0.2146], ["P", 0.625, 0.875, 0.2146], ["P", 0.875, 0.625, 0.2146], ["In", 0.0, 0.25, 0.1717], ["In", 0.25, 0.0, 0.1717], ["In", 0.0, 0.75, 0.1717], ["In", 0.25, 0.5, 0.1717], ["In", 0.5, 0.25, 0.1717], ["In", 0.75, 0.0, 0.1717], ["In", 0.5, 0.75, 0.1717], ["In", 0.75, 0.5, 0.1717], ["P", 0.125, 0.125, 0.1288], ["P", 0.375, 0.375, 0.1288], ["P", 0.125, 0.625, 0.1288], ["P", 0.375, 0.875, 0.1288], ["P", 0.625, 0.125, 0.1288], ["P", 0.875, 0.375, 0.1288], ["P", 0.625, 0.625, 0.1288], ["P", 0.875, 0.875, 0.1288], ["In", 0.0047, 0.9965, 0.0876], ["In", 0.2409, 0.2569, 0.0855], ["In", 0.0013, 0.4957, 0.0837], ["In", 0.2593, 0.743, 0.0861], ["In", 0.5036, 0.9915, 0.0861], ["In", 0.7588, 0.2449, 0.0864], ["In", 0.4998, 0.5025, 0.0859], ["In", 0.7523, 0.7482, 0.0865], ["P", 0.1175, 0.368, 0.0378], ["P", 0.3752, 0.125, 0.0465], ["P", 0.1404, 0.8808, 0.0454], ["P", 0.3692, 0.6137, 0.04], ["P", 0.6471, 0.3884, 0.0475], ["P", 0.8852, 0.1171, 0.0434], ["P", 0.6157, 0.8526, 0.0419], ["P", 0.8776, 0.632, 0.0409], ["In", 0.0012, 0.2267, 0.9917], ["In", 0.2462, 0.0202, 0.0017], ["In", 0.0281, 0.745, 0.0053], ["In", 0.2522, 0.488, 0.9896], ["In", 0.5083, 0.2622, 0.0154], ["In", 0.736, 0.0001, 0.0112], ["In", 0.5151, 0.7002, 0.9943], ["In", 0.7469, 0.5143, 0.9958], ["O", 0.8696, 0.4428, 0.5597], ["O", 0.5968, 0.1947, 0.4477], ["N", 0.1774, 0.1195, 0.4531], ["N", 0.2608, 0.477, 0.8599], ["O", 0.1351, 0.6262, 0.975], ["Si", 0.9096, 0.572, 0.7352], ["N", 0.9951, 0.2231, 0.6099], ["N", 0.4549, 0.368, 0.8121], ["O", 0.146, 0.6217, 0.6456], ["N", 0.6827, 0.4858, 0.7872], ["O", 0.297, 0.9332, 0.8164], ["O", 0.1691, 0.6635, 0.8277], ["O", 0.7361, 0.9915, 0.615], ["O", 0.581, 0.6927, 0.7659], ["Nb", 0.5581, 0.4592, 0.8334], ["O", 0.5472, 0.8628, 0.6006], ["O", 0.1918, 0.0183, 0.6079], ["O", 0.1022, 0.7814, 0.5486], ["O", 0.3827, 0.802, 0.877], ["Si", 0.5469, 0.7191, 0.8149], ["O", 0.0199, 0.6037, 0.7614], ["Nb", 0.1712, 0.2096, 0.7732], ["N", 0.0644, 0.8174, 0.9454], ["O", 0.7854, 0.3668, 0.6465], ["Nb", 0.7273, 0.2066, 0.8297], ["Nb", 0.6774, 0.1293, 0.5927], ["O", 0.915, 0.7123, 0.8368], ["O", 0.4211, 0.1238, 0.4762], ["O", 0.4483, 0.9954, 0.8706], ["Si", 0.1144, 0.6807, 0.9311], ["Si", 0.2958, 0.054, 0.6411], ["Si", 0.159, 0.4835, 0.6365], ["O", 0.4489, 0.3466, 0.6736], ["Nb", 0.1241, 0.1734, 0.5875], ["O", 0.9448, 0.0259, 0.4811], ["N", 0.7357, 0.9928, 0.9494], ["O", 0.1521, 0.9465, 0.8727], ["O", 0.3458, 0.249, 0.9001], ["O", 0.3793, 0.6992, 0.4857], ["O", 0.8882, 0.0543, 0.7635], ["N", 0.4797, 0.0622, 0.9429], ["Si", 0.7406, 0.3859, 0.7557], ["O", 0.8625, 0.4457, 0.7416], ["Si", 0.4886, 0.2423, 0.4719], ["O", 0.8512, 0.8382, 0.462], ["Nb", 0.8288, 0.7998, 0.7068], ["Si", 0.2177, 0.4314, 0.5557], ["N", 0.4735, 0.4529, 0.8853], ["Nb", 0.4992, 0.4469, 0.9423], ["O", 0.5112, 0.3058, 0.513], ["O", 0.1731, 0.3006, 0.5568], ["O", 0.5138, 0.8511, 0.5221], ["Nb", 0.6276, 0.3596, 0.6646], ["O", 0.769, 0.8365, 0.5404], ["Nb", 0.1963, 0.9182, 0.5572], ["O", 0.5072, 0.5182, 0.4905], ["O", 0.5659, 0.0751, 0.5576], ["N", 0.7537, 0.2521, 0.7766], ["O", 0.2728, 0.9322, 0.9451], ["N", 0.1345, 0.1017, 0.9606], ["O", 0.2249, 0.6782, 0.905], ["O", 0.4073, 0.3305, 0.4467], ["O", 0.0046, 0.4727, 0.48], ["Nb", 0.3413, 0.3419, 0.8526], ["O", 0.6005, 0.1096, 0.7216], ["O", 0.8698, 0.1823, 0.8532], ["O", 0.6952, 0.7067, 0.6089], ["O", 0.8662, 0.5043, 0.9543], ["O", 0.1721, 0.3671, 0.9521], ["Si", 0.4045, 0.8951, 0.8425], ["Nb", 0.7877, 0.6877, 0.5555], ["O", 0.9041, 0.671, 0.5968], ["O", 0.7766, 0.8457, 0.8788], ["N", 0.0815, 0.8667, 0.7971], ["Nb", 0.6811, 0.8523, 0.6351], ["Nb", 0.065, 0.6517, 0.5171], ["N", 0.3258, 0.8542, 0.5846], ["O", 0.3715, 0.9254, 0.446], ["N", 0.5551, 0.9203, 0.6705], ["Nb", 0.6124, 0.1379, 0.9404], ["O", 0.9532, 0.0116, 0.9089], ["Nb", 0.5285, 0.7004, 0.5007], ["Nb", 0.5745, 0.8003, 0.715], ["N", 0.6898, 0.6981, 0.8253], ["N", 0.7826, 0.3662, 0.4766], ["N", 0.9074, 0.2445, 0.9409], ["Si", 0.7026, 0.6246, 0.7821], ["Nb", 0.4505, 0.9534, 0.5598], ["Nb", 0.9016, 0.3804, 0.5076], ["O", 0.2914, 0.9211, 0.6615], ["O", 0.441, 0.6761, 0.6161], ["O", 0.836, 0.0546, 0.5381], ["N", 0.6614, 0.3719, 0.7145], ["O", 0.1242, 0.6628, 0.4635], ["O", 0.6642, 0.3348, 0.8519], ["Nb", 0.2825, 0.0236, 0.4794], ["O", 0.2471, 0.4608, 0.6011], ["Nb", 0.4175, 0.921, 0.9221], ["Si", 0.8955, 0.5427, 0.9112], ["O", 0.2056, 0.4042, 0.6712], ["Nb", 0.3116, 0.2839, 0.6822], ["N", 0.7166, 0.898, 0.7338], ["O", 0.3654, 0.5494, 0.9398], ["Nb", 0.9825, 0.6144, 0.6406], ["Si", 0.7933, 0.7195, 0.8592], ["Si", 0.1642, 0.9533, 0.8253], ["Nb", 0.3511, 0.5913, 0.88], ["Nb", 0.2055, 0.2351, 0.9272], ["O", 0.6654, 0.9856, 0.474], ["Nb", 0.794, 0.9927, 0.9013], ["N", 0.6064, 0.1951, 0.6402], ["O", 0.2756, 0.2734, 0.7346], ["O", 0.4321, 0.7577, 0.6897], ["N", 0.3202, 0.025, 0.5366], ["N", 0.1072, 0.2319, 0.8868], ["Nb", 0.0475, 0.7054, 0.8047], ["Si", 0.463, 0.4307, 0.5245], ["Nb", 0.7209, 0.0702, 0.7578], ["O", 0.1222, 0.0818, 0.7332], ["Si", 0.9616, 0.0971, 0.5228], ["O", 0.6861, 0.1098, 0.8877], ["Nb", 0.0987, 0.9602, 0.9245], ["O", 0.0089, 0.6207, 0.9101], ["O", 0.0583, 0.2986, 0.7744], ["N", 0.6353, 0.636, 0.544], ["O", 0.1144, 0.0703, 0.8063], ["N", 0.595, 0.5582, 0.9665], ["Nb", 0.7939, 0.942, 0.4973], ["N", 0.6691, 0.0621, 0.8066], ["N", 0.9122, 0.6357, 0.6912], ["N", 0.7714, 0.2435, 0.5783], ["O", 0.5023, 0.4705, 0.5676], ["N", 0.3702, 0.1181, 0.6826], ["O", 0.6382, 0.1466, 0.9964], ["N", 0.0751, 0.0556, 0.549], ["O", 0.9706, 0.8632, 0.7262], ["O", 0.1984, 0.8926, 0.4946], ["O", 0.5822, 0.299, 0.9412], ["O", 0.3263, 0.4314, 0.5268], ["N", 0.4695, 0.6179, 0.8355], ["Nb", 0.8803, 0.3397, 0.6039], ["O", 0.7942, 0.6206, 0.8919], ["N", 0.6758, 0.7293, 0.6849], ["O", 0.8976, 0.6474, 0.518], ["Nb", 0.0253, 0.9836, 0.7577], ["O", 0.4962, 0.8144, 0.9493], ["O", 0.2596, 0.2452, 0.818], ["Nb", 0.5235, 0.0889, 0.6739], ["O", 0.618, 0.7062, 0.4579], ["O", 0.8414, 0.8512, 0.6567], ["Nb", 0.5602, 0.5951, 0.5979], ["O", 0.966, 0.2318, 0.514], ["O", 0.4047, 0.3738, 0.9829], ["O", 0.2431, 0.1914, 0.6347], ["O", 0.6043, 0.5067, 0.6394], ["Nb", 0.9507, 0.2759, 0.8917], ["O", 0.4202, 0.0285, 0.6181], ["N", 0.0122, 0.4621, 0.6295], ["O", 0.4981, 0.8463, 0.8121], ["N", 0.1281, 0.5362, 0.5421], ["O", 0.9212, 0.4341, 0.8834], ["Nb", 0.4123, 0.8384, 0.6397], ["O", 0.8098, 0.6621, 0.7549]]}, "structure_after_r2scan": {"lattice_angstrom": [[11.81, 0.0, 0.0], [0.0, 11.81, 0.0], [0.0, 0.0, 34.392]], "sites_fractional": [["In", 0.0261, 0.0264, 0.429], ["In", 0.2567, 0.2352, 0.4202], ["In", 0.031, 0.527, 0.4262], ["In", 0.2569, 0.7582, 0.4445], ["In", 0.5197, 0.0092, 0.4318], ["In", 0.7392, 0.2648, 0.4299], ["In", 0.4775, 0.4838, 0.4304], ["In", 0.7457, 0.7502, 0.4224], ["P", 0.132, 0.3789, 0.3861], ["P", 0.3891, 0.1163, 0.3801], ["P", 0.1276, 0.8701, 0.3909], ["P", 0.366, 0.6295, 0.3914], ["P", 0.6223, 0.3887, 0.385], ["P", 0.8734, 0.1345, 0.3899], ["P", 0.6248, 0.8809, 0.3834], ["P", 0.8793, 0.6232, 0.3859], ["In", 0.9991, 0.2523, 0.344], ["In", 0.2481, 0.9939, 0.3445], ["In", 0.0041, 0.7559, 0.3443], ["In", 0.256, 0.5054, 0.3431], ["In", 0.5041, 0.2548, 0.3424], ["In", 0.7556, 0.0062, 0.3434], ["In", 0.4955, 0.7471, 0.3449], ["In", 0.7523, 0.5026, 0.3423], ["P", 0.125, 0.125, 0.3005], ["P", 0.375, 0.375, 0.3005], ["P", 0.125, 0.625, 0.3005], ["P", 0.375, 0.875, 0.3005], ["P", 0.625, 0.125, 0.3005], ["P", 0.875, 0.375, 0.3005], ["P", 0.625, 0.625, 0.3005], ["P", 0.875, 0.875, 0.3005], ["In", 0.0, 0.0, 0.2575], ["In", 0.25, 0.25, 0.2575], ["In", 0.0, 0.5, 0.2575], ["In", 0.25, 0.75, 0.2575], ["In", 0.5, 0.0, 0.2575], ["In", 0.75, 0.25, 0.2575], ["In", 0.5, 0.5, 0.2575], ["In", 0.75, 0.75, 0.2575], ["P", 0.125, 0.375, 0.2146], ["P", 0.375, 0.125, 0.2146], ["P", 0.125, 0.875, 0.2146], ["P", 0.375, 0.625, 0.2146], ["P", 0.625, 0.375, 0.2146], ["P", 0.875, 0.125, 0.2146], ["P", 0.625, 0.875, 0.2146], ["P", 0.875, 0.625, 0.2146], ["In", 0.0, 0.25, 0.1717], ["In", 0.25, 0.0, 0.1717], ["In", 0.0, 0.75, 0.1717], ["In", 0.25, 0.5, 0.1717], ["In", 0.5, 0.25, 0.1717], ["In", 0.75, 0.0, 0.1717], ["In", 0.5, 0.75, 0.1717], ["In", 0.75, 0.5, 0.1717], ["P", 0.125, 0.125, 0.1288], ["P", 0.375, 0.375, 0.1288], ["P", 0.125, 0.625, 0.1288], ["P", 0.375, 0.875, 0.1288], ["P", 0.625, 0.125, 0.1288], ["P", 0.875, 0.375, 0.1288], ["P", 0.625, 0.625, 0.1288], ["P", 0.875, 0.875, 0.1288], ["In", 0.0044, 0.9962, 0.087], ["In", 0.2409, 0.2559, 0.0857], ["In", 0.9987, 0.4976, 0.0839], ["In", 0.2571, 0.7454, 0.0857], ["In", 0.5019, 0.9921, 0.0852], ["In", 0.7577, 0.2444, 0.0863], ["In", 0.4974, 0.5038, 0.0855], ["In", 0.7499, 0.7503, 0.0862], ["P", 0.1123, 0.3654, 0.0392], ["P", 0.3699, 0.1232, 0.0456], ["P", 0.1376, 0.8803, 0.0439], ["P", 0.3614, 0.6112, 0.0402], ["P", 0.6425, 0.3854, 0.0474], ["P", 0.8807, 0.1148, 0.0426], ["P", 0.6122, 0.8516, 0.0406], ["P", 0.8717, 0.6298, 0.041], ["In", 0.9979, 0.2266, 0.9922], ["In", 0.2429, 0.0199, 0.9987], ["In", 0.0213, 0.7428, 0.0053], ["In", 0.2391, 0.4825, 0.9906], ["In", 0.5013, 0.262, 0.0144], ["In", 0.731, 0.0002, 0.0086], ["In", 0.5076, 0.6971, 0.995], ["In", 0.7371, 0.5125, 0.9961], ["O", 0.8547, 0.4313, 0.5623], ["O", 0.5879, 0.1843, 0.4479], ["N", 0.1699, 0.1112, 0.4537], ["N", 0.251, 0.4764, 0.8593], ["O", 0.1224, 0.6186, 0.9753], ["Si", 0.8985, 0.5609, 0.7368], ["N", 0.982, 0.2091, 0.6095], ["N", 0.4419, 0.3596, 0.812], ["O", 0.1347, 0.6054, 0.6468], ["N", 0.6733, 0.4774, 0.7897], ["O", 0.2832, 0.9237, 0.8165], ["O", 0.1549, 0.661, 0.8292], ["O", 0.7265, 0.9735, 0.6129], ["O", 0.5716, 0.6809, 0.7669], ["Nb", 0.5438, 0.4507, 0.8345], ["O", 0.5332, 0.8478, 0.6016], ["O", 0.1785, 0.0017, 0.6076], ["O", 0.0952, 0.7631, 0.5465], ["O", 0.3694, 0.7867, 0.8758], ["Si", 0.5353, 0.7111, 0.8152], ["O", 0.0093, 0.5912, 0.7627], ["Nb", 0.1561, 0.2033, 0.7745], ["N", 0.0472, 0.8065, 0.9449], ["O", 0.7768, 0.3403, 0.6503], ["Nb", 0.7047, 0.1944, 0.8308], ["Nb", 0.6646, 0.1147, 0.5933], ["O", 0.9028, 0.7085, 0.8368], ["O", 0.4091, 0.1161, 0.4766], ["O", 0.4317, 0.9826, 0.8711], ["Si", 0.1011, 0.6715, 0.9312], ["Si", 0.2814, 0.0382, 0.6412], ["Si", 0.1451, 0.4672, 0.6368], ["O", 0.4406, 0.3249, 0.6752], ["Nb", 0.1126, 0.1576, 0.5878], ["O", 0.9318, 0.0215, 0.4811], ["N", 0.7266, 0.9992, 0.9467], ["O", 0.1365, 0.9378, 0.8726], ["O", 0.3253, 0.2465, 0.9], ["O", 0.3713, 0.6878, 0.4858], ["O", 0.8683, 0.0411, 0.7682], ["N", 0.4595, 0.0485, 0.9461], ["Si", 0.7284, 0.3766, 0.758], ["O", 0.85, 0.4349, 0.7431], ["Si", 0.4801, 0.2322, 0.4724], ["O", 0.8469, 0.8293, 0.4629], ["Nb", 0.8179, 0.7871, 0.7081], ["Si", 0.2068, 0.4153, 0.5558], ["N", 0.4645, 0.4482, 0.886], ["Nb", 0.4844, 0.4443, 0.9436], ["O", 0.5034, 0.2948, 0.5136], ["O", 0.1659, 0.2834, 0.5573], ["O", 0.5046, 0.8399, 0.5227], ["Nb", 0.6179, 0.3448, 0.6668], ["O", 0.7615, 0.8218, 0.5402], ["Nb", 0.1853, 0.9023, 0.5565], ["O", 0.4979, 0.5075, 0.4921], ["O", 0.5515, 0.0633, 0.5582], ["N", 0.7411, 0.2428, 0.7795], ["O", 0.2574, 0.9185, 0.9445], ["N", 0.1241, 0.0962, 0.9588], ["O", 0.2131, 0.6737, 0.9059], ["O", 0.4013, 0.3226, 0.447], ["O", 0.985, 0.464, 0.4787], ["Nb", 0.3267, 0.3389, 0.8522], ["O", 0.5877, 0.0991, 0.7221], ["O", 0.8412, 0.154, 0.8605], ["O", 0.6834, 0.6945, 0.6106], ["O", 0.8553, 0.5034, 0.9545], ["O", 0.1569, 0.3605, 0.9529], ["Si", 0.3901, 0.8829, 0.8425], ["Nb", 0.7787, 0.6741, 0.5566], ["O", 0.893, 0.6631, 0.5985], ["O", 0.7677, 0.8514, 0.8764], ["N", 0.0677, 0.8595, 0.7972], ["Nb", 0.6686, 0.8406, 0.6354], ["Nb", 0.0539, 0.633, 0.516], ["N", 0.3135, 0.8379, 0.5839], ["O", 0.364, 0.9161, 0.4452], ["N", 0.5458, 0.9091, 0.671], ["Nb", 0.5909, 0.1297, 0.9405], ["O", 0.9407, 0.0055, 0.9109], ["Nb", 0.52, 0.6894, 0.5012], ["Nb", 0.5644, 0.7866, 0.7158], ["N", 0.6787, 0.6947, 0.8262], ["N", 0.7689, 0.35, 0.4806], ["N", 0.9038, 0.2479, 0.9417], ["Si", 0.6931, 0.616, 0.7842], ["Nb", 0.4388, 0.9409, 0.5602], ["Nb", 0.8899, 0.3725, 0.5101], ["O", 0.2782, 0.9055, 0.6616], ["O", 0.4322, 0.6609, 0.6171], ["O", 0.8249, 0.0435, 0.539], ["N", 0.6483, 0.3618, 0.7168], ["O", 0.1169, 0.6477, 0.4632], ["O", 0.6484, 0.324, 0.8533], ["Nb", 0.2737, 0.0111, 0.4791], ["O", 0.2328, 0.4483, 0.601], ["Nb", 0.4035, 0.9104, 0.9225], ["Si", 0.8813, 0.5398, 0.9109], ["O", 0.1943, 0.3864, 0.6705], ["Nb", 0.3, 0.2667, 0.683], ["N", 0.7021, 0.8844, 0.736], ["O", 0.3509, 0.543, 0.9399], ["Nb", 0.9723, 0.6029, 0.6416], ["Si", 0.7827, 0.722, 0.8597], ["Si", 0.1505, 0.9448, 0.8255], ["Nb", 0.3398, 0.5892, 0.8808], ["Nb", 0.1816, 0.233, 0.9246], ["O", 0.656, 0.9722, 0.4744], ["Nb", 0.7813, 0.0015, 0.8976], ["N", 0.5939, 0.1775, 0.6406], ["O", 0.2609, 0.2623, 0.7351], ["O", 0.4223, 0.7452, 0.6893], ["N", 0.3085, 0.0101, 0.5365], ["N", 0.0857, 0.2405, 0.8829], ["Nb", 0.0346, 0.6977, 0.8049], ["Si", 0.4538, 0.4188, 0.5255], ["Nb", 0.7028, 0.0531, 0.7591], ["O", 0.1, 0.079, 0.7341], ["Si", 0.9497, 0.0877, 0.5236], ["O", 0.6502, 0.1026, 0.8874], ["Nb", 0.0842, 0.9505, 0.9246], ["O", 0.0025, 0.6043, 0.9086], ["O", 0.0444, 0.2937, 0.7768], ["N", 0.6238, 0.6263, 0.5457], ["O", 0.1017, 0.0626, 0.807], ["N", 0.5833, 0.5527, 0.9672], ["Nb", 0.7846, 0.9313, 0.4981], ["N", 0.644, 0.0536, 0.8072], ["N", 0.9018, 0.6253, 0.6927], ["N", 0.7553, 0.2318, 0.5789], ["O", 0.4931, 0.4567, 0.5688], ["N", 0.3538, 0.1018, 0.6831], ["O", 0.627, 0.1414, 0.9959], ["N", 0.0631, 0.0414, 0.5493], ["O", 0.9553, 0.8569, 0.7278], ["O", 0.1878, 0.881, 0.4928], ["O", 0.5587, 0.2908, 0.944], ["O", 0.3171, 0.4181, 0.5277], ["N", 0.457, 0.6084, 0.8342], ["Nb", 0.8661, 0.3233, 0.6055], ["O", 0.7847, 0.6283, 0.8942], ["N", 0.6651, 0.7148, 0.6864], ["O", 0.8869, 0.6317, 0.5189], ["Nb", 0.0082, 0.9777, 0.7593], ["O", 0.4849, 0.8017, 0.9477], ["O", 0.2464, 0.2385, 0.8185], ["Nb", 0.5103, 0.0746, 0.6745], ["O", 0.6104, 0.6946, 0.4583], ["O", 0.8275, 0.8425, 0.6587], ["Nb", 0.5515, 0.5799, 0.5993], ["O", 0.9552, 0.2237, 0.5167], ["O", 0.3912, 0.3757, 0.9852], ["O", 0.2283, 0.1746, 0.6351], ["O", 0.5994, 0.4896, 0.6405], ["Nb", 0.9285, 0.2724, 0.8912], ["O", 0.4072, 0.0137, 0.6188], ["N", 0.9981, 0.4505, 0.6303], ["O", 0.4849, 0.8376, 0.8118], ["N", 0.113, 0.5144, 0.541], ["O", 0.891, 0.4294, 0.8823], ["Nb", 0.3992, 0.8236, 0.6399], ["O", 0.7996, 0.652, 0.7565]]}, "definitions": "The barrier for holes is the channel's valence edge less the insulator's, and that for electrons is the insulator's conduction edge less the channel's. By our own rule, the glass's valence edge passes over one filled level for every 20 anions, which in oxides usually puts it 0.2 to 0.7 eV under the highest, and with nitrogen can put it further. Its conduction edge passes over up to as many empty levels that are spread over fewer than ten atoms.", "run_times": ["r²SCAN and HSE06 on the channel's crystal in our DFT code (8 atoms): 28 s on 16 vCPUs (AMD EPYC).", "melt, quench and vibrations of the glass with PET-MAD, 6 runs (104 atoms): 1,892 to 3,090 s each on 4 vCPUs (AMD EPYC).", "r²SCAN relaxation of the glass in our DFT code, 6 runs (104 atoms): 329 to 1,751 s each on 16 vCPUs (AMD EPYC, Intel Xeon).", "levels of the glass in our DFT code, once with HSE06 and twice with dielectric-dependent PBE0, 6 runs (104 atoms): 271 to 624 s each on 16 vCPUs (Intel Xeon).", "melt and quench of the insulator on the channel with PET-MAD, 10 runs (251 atoms): 1,198 to 1,576 s each on 16 vCPUs (AMD EPYC).", "r²SCAN relaxation of the stack in our DFT code, 10 runs (251 atoms): 214 to 502 s each on 16 vCPUs (AMD EPYC, Intel Xeon)."]}